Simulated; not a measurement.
{"formula": "Fe3Rh3Si2", "space_group": "R3m", "property": "plasma frequency and Fermi velocity", "method": {"name": "r²SCAN", "program": "The DFT code and BoltzTraP2 26.3.1", "known_error": "In our tests on 28 metals, its plasma frequencies missed the measured ones by 13% in the median and were mostly too high, most of all in the magnets Fe and FeSn, at 1.7 and 2.6 times the measured."}, "notes": ["BoltzTraP2 interpolated the bands from 213 irreducible k-points. The sums over the Fermi surface are at 300 K, without spin–orbit coupling. The plasma frequency is Drude's, unscreened. All electrons are taken to have one mean free path λ, which isn't calculated. Correlations that make electrons heavier are left out.", "These are the figures of the magnetic order that is given, and can change much with that order.", "The remaining notes are on the crystal's structure and ground state.", "r²SCAN puts the magnetic metals Cr, Fe and Co too low in energy beside many of their compounds, so one that has been made can seem unstable, most of all where that element is among its competing phases.", "r²SCAN can give a metal moments that are too large, or that the real one lacks, and can choose the wrong order."], "structure": {"cell": {"a": 4.136, "c": 20.348}, "sites": [["Fe", "3a", 0, 0, 0], ["Fe", "3a", 0, 0, 0.1203], ["Fe", "3a", 0, 0, 0.4922], ["Rh", "3a", 0, 0, 0.3684], ["Rh", "3a", 0, 0, 0.62], ["Rh", "3a", 0, 0, 0.8725], ["Si", "3a", 0, 0, 0.2427], ["Si", "3a", 0, 0, 0.7486]], "relaxed_in": "r²SCAN", "starting_structure": "a guess, made by putting other elements into another crystal's structure, and relaxing or resizing it with learned potentials"}, "values": {"plasma_frequency_eV": 4.42, "rms_fermi_velocity_1e5_m_per_s": 3.94, "resistivity_times_mean_free_path_1e-16_ohm_m2": 16.5, "lowest_plasma_frequency_eV": 4.1, "highest_plasma_frequency_eV": 4.56, "resistivity_times_mean_free_path_along_best_axis_1e-16_ohm_m2": 15.1, "resistivity_times_mean_free_path_along_worst_axis_1e-16_ohm_m2": 20.3, "spin_polarisation_of_current_percent": 95}, "ground_state": {"method": "r²SCAN", "program": "dft", "energy_above_hull_meV_per_atom": 52, "magnetic_order": "ferromagnetic"}, "notes_on_the_results": {"notes": ["The plasma frequency is 4.56 eV in the ab plane and 4.10 along c, with a root mean square of 4.42.", "The resistivity times λ is 15.1 × 10⁻¹⁶ Ω m² in the ab plane and 20.3 along c, with a harmonic mean of 16.5.", "The mean plasma frequency is 4.36 eV for the majority spin and 0.71 eV for the minority spin, which add in squares. In these sums the two spins have 0.16 and 0.44 states per eV and atom, with root-mean-square velocities of 7.48 and 0.74 × 10⁵ m/s. With one relaxation time, the current's spin polarisation is 95%, in favour of the majority spin."]}, "run_times": {"this_property": ["r²SCAN single point with band energies, 3 runs (8 atoms, 864 k-points, spin-polarised): from 14 s (bands at 98 k-points) to 1.8 min (bands at 320 k-points) on 16 vCPUs, summing to 3.0 min.", "BoltzTraP2, band interpolation and Boltzmann transport, 2 runs (8 atoms): 30 s (12 bands, 98 irreducible k-points) and 43 s (13 bands, 213 irreducible k-points) on 4 vCPUs (Intel Xeon).", "Together these used 52 vCPU-minutes."]}}